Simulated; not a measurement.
{"formula": "CuSeO3", "space_group": "P-1", "property": "surface energy and band edges", "of": {"face": "(0 1 -1)", "termination": "Se (out of SeO), with O at 0.20 Å, half a plane of Cu at 0.38 Å, O (out of SeO) at 0.80 Å and O at 0.88 Å beneath it as cut"}, "method": {"name": "r²SCAN on a slab", "program": "dft", "known_error": "Magnets with a gap are untested, and on ten faces of other crystals ionisation energies were on average 0.8 eV too low in r²SCAN and 0.4 eV off in HSE06, and up to 1.7 and 1.1 too low."}, "notes": ["The slab was started in the crystal's magnetic order, and no other was tried at the face.", "The moments are sizes, for each element's outermost atoms, however deep those lie. Each is within a sphere whose radius is about 0.4 of its atom's shortest bond, so a change in that bond at the face changes the value by that alone.", "The cut isn't flat, but goes round some atoms.", "The slab's atoms weren't shaken in DFT, so any distortion that orders the orbitals at the face may have been missed. In our tests with a U on six faces whose ions have a choice of orbitals, shaking lowered two surface energies, by 12 and 23%.", "The slab is bare and stoichiometric. A learned potential (PET-OMat) chose its cut and starting positions, from which r²SCAN relaxed it, with its middle held. A reconstruction may have been missed.", "The remaining notes are on the crystal's structure and ground state.", "r²SCAN can choose the wrong magnetic order, or give one to a crystal that really has none."], "caution": "Some of these results are doubtful; see the notes after them.", "values": {"surface_energy_J_per_m2": 0.23, "ionisation_energy_eV": 6.17, "electron_affinity_eV": 5.17, "gap_at_face_eV": 1.0, "tensile_surface_stress_averaged_over_directions_N_per_m": 0.1, "outer_atoms_move_out_from_slab_middle_A": {"Se": {"least": 0.0, "greatest": 0.12}}, "moment_within_spheres_of_topmost_atoms_μB": {"Cu": 0.62}, "their_moment_within_spheres_in_the_crystal_μB": {"Cu": 0.66}}, "structure": {"cell": {"a": 4.719, "b": 8.833, "c": 10.644, "alpha": 66.4, "beta": 88.34, "gamma": 89.11}, "sites": [["Cu", "1a", 0, 0, 0], ["Cu", "1b", 0, 0, 0.5], ["Cu", "2i", 0.032, 0.6462, 0.3367], ["Cu", "2i", 0.4718, 0.9863, 0.2575], ["Se", "2i", 0.022, 0.7594, 0.8315], ["Se", "2i", 0.4203, 0.3032, 0.8774], ["Se", "2i", 0.4535, 0.2728, 0.4763], ["O", "2i", 0.0627, 0.1915, 0.3337], ["O", "2i", 0.1243, 0.0681, 0.1471], ["O", "2i", 0.2047, 0.3999, 0.4948], ["O", "2i", 0.2266, 0.7003, 0.1585], ["O", "2i", 0.2836, 0.4385, 0.7282], ["O", "2i", 0.2971, 0.081, 0.5749], ["O", "2i", 0.3142, 0.773, 0.3858], ["O", "2i", 0.311, 0.116, 0.877], ["O", "2i", 0.3708, 0.7973, 0.8312]], "relaxed_in": "r²SCAN", "starting_structure": "a measured one from the Crystallography Open Database", "slab": {"atoms": 240, "thickness_A": 21.1, "surface_cell": {"a": 9.44, "b": 16.33, "gamma": 91.6}}}, "ground_state": {"method": "r²SCAN", "program": "dft", "energy_above_hull_meV_per_atom": 0, "magnetic_order": "antiferromagnetic"}, "notes_on_the_results": {"notes": ["Relaxing moves Cu atoms by up to 1.3 Å, so the values are of a face that has rearranged, and may no longer end as it was cut.", "HSE06 wasn't run on this slab, and so gives no band edges, but it gives the crystal a gap of 3.15 eV.", "The cut breaks 5.2 Cu–O (1.94 to 2.31 Å) bonds per nm², besides 1.3 Cu–O (2.73 Å) contacts, for the two new faces together.", "The remaining notes are on the crystal's structure and ground state.", "Without a U, the gap in r²SCAN of a compound with moments on an open d shell can be several times too narrow."]}, "run_times": {"this_property": ["The learned potential PET-OMat, first guess at the structure, which DFT may not use (60 atoms): 20 s on 4 vCPUs (AMD EPYC).", "The learned potential PET-OMat, screening and relaxations of candidate slabs, 6 runs: from 10 s (at most 96 atoms) to 31 min (at most 188 atoms, 15 faces) on 16 vCPUs, summing to 44 min.", "r²SCAN relaxation in a fixed cell, 5 runs (spin-polarised, cell with vacuum): from 2.5 min (120 atoms, 4 k-points, 8 steps) to 4.3 min (180 atoms, 4 k-points, 5 steps) on 16 vCPUs (AMD EPYC), summing to 17 min.", "r²SCAN relaxation in a fixed cell (240 atoms, 6 k-points, spin-polarised, cell with vacuum, 5 steps): 9.2 min on 32 vCPUs (AMD EPYC).", "r²SCAN single point, 7 runs (spin-polarised): from 30 s (60 atoms, 3×3×3 k-mesh) to 18 min (180 atoms, 9 k-points, cell with vacuum) on 16 vCPUs, summing to 47 min.", "r²SCAN single point, 2 runs (spin-polarised): 5 s (60 atoms, 45 k-points) and 9 s (120 atoms, 9 k-points, cell with vacuum) on one H100 GPU.", "r²SCAN single point with band energies, 4 runs (spin-polarised): from 13 s (60 atoms, 12 k-points, bands at 1 k-point) to 26 min (180 atoms, 9 k-points, bands at 17 k-points, cell with vacuum) on 16 vCPUs, summing to 55 min.", "HSE06 single point with band energies (60 atoms, 8 k-points, bands at 3 k-points, spin-polarised): 2.4 min on 32 vCPUs (AMD EPYC).", "Together these used 50 vCPU-hours and 13 s of an H100.", "These runs were for 3 cuts of its faces together."]}}